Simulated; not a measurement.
{"subject": "Segregation of Si in place of Ru to the coincidence interface of RuAl(110) with Ti-terminated TiN(111)", "series": ["Guests in place of Ru at the coincidence interface of RuAl(110) with Ti-terminated TiN(111), in which the guest changes", "Si in place of Ru at the interfaces of RuAl (CsCl type), in which the other material or the faces that meet changes"], "method": "Plane-wave PAW r²SCAN, at a cutoff of 510 eV, with no spin–orbit coupling, zero-point energy or entropy. The periodic cell has 303 sites and one guest for every 1.64 nm² of the interface, 8.9 Å from its images. Its size is fixed, and its second interface, whose atoms are held, is 12.9 Å away across the RuAl. The learned potential PET-MAD proposed forms at the interface from 101 starts. r²SCAN relaxed 9 of those forms, mostly the likeliest to be lowest. The perfect crystal, in a cell of 128 sites, was searched likewise. Throughout, the perfect crystal included, the guest replaces one Ru atom. It may prefer another sort of site, which isn't compared here. A guest beside a vacancy wasn't tried, and a large one may lie lower there. Nor was it tried on the sites of the TiN or inside that, where it may lie lower. Relaxations ran to 0.015 eV/Å, looser than the program's default, on 3 k-points with a Gaussian smearing of 0.25 eV. Each energy is a single point on 17 k-points, at a smearing of 0.15 eV, with a search for lower electronic states, extrapolated to no smearing. In those the program solves a few k-points and interpolates to the rest, which isn't its default, and the search's trials take a coarser mesh. The other cells' meshes are about as dense. The other methods are such single points on r²SCAN's lowest structures, scaled to their own volume of RuAl: PBEsol (480 eV, lengths × 0.9975) and RPBE (480 eV, lengths × 1.0131). Neighbours are an element's atoms up to 1.25 times as far as its nearest. A segregation energy is a form's energy less that of the guest's lowest form in the perfect crystal, so a negative one means that the interface binds it. The perfect crystal's lowest form was also relaxed in r²SCAN in a cell of 432 sites. That changes its lowest energy by -0.11 eV in r²SCAN, and the segregation energies count from there. PBEsol and RPBE take r²SCAN's change. Whether the guest would dissolve or precipitate isn't tested.", "known_errors": "In our tests on 6 cases at interfaces, twice the area moved the lowest segregation energy by 0.04 eV on average (8% of the mean size, and at most 0.11 eV), and the change in the work of separation by 0.07 eV on average (8% of the mean size, and at most 0.18 eV). Harder searches on other potentials found a form over 0.05 eV lower, in the bulk or at the interface, in none of 20 random cases, and on the faces in 4 of 20. None of those tests had a compound wire or SiO2. ", "lab_check": "Too few measurements could be compared to pass or fail our segregation energies at interfaces. Against the only one, a loosely measured enthalpy at Al's interface with Al₂O₃, r²SCAN bound the guest too weakly, by 57% of the measured size.", "clean_interface": {"method": "r²SCAN", "surface_cells_of_wire_and_partner": [13, 21], "angle_between_their_shortest_lattice_vectors_deg": 11.3, "wire_strain_percent": 0, "partner_principal_strains_percent": [1.7, -1.2], "wire_thickness_A": 12.9, "partner_thickness_A": 9.5, "wire_atoms_in_a_full_layer": 26, "wire_atoms_added_at_the_interface": 0, "wires_outer_layers": [{"atoms": 26, "spacing_from_the_partners_first_layer_A": 2.29}], "pairs_across_the_interface": {"Al-N": {"shortest_A": 3.57}, "Al-Ti": {"shortest_A": 2.63, "within_3.37_A": {"pairs_per_nm2": 20.8, "mean_A": 2.97}}, "Ru-N": {"shortest_A": 3.34}, "Ru-Ti": {"shortest_A": 2.37, "within_3.67_A": {"pairs_per_nm2": 28.1, "mean_A": 2.94}}}, "work_of_separation_J_m2": 4.7, "work_of_parting_one_layer_within_the_wire_J_m2": 4.18, "found_by": "learned potentials' searches over translations and the number of the wire's formula units, with the lowest forms relaxed in r²SCAN. The orientation and termination were chosen, and the interface was kept sharp."}, "in_the_perfect_crystal": [{"form": "in place of Ru", "r²SCAN": {"site_without_the_guest": {"neighbours": "8 Al at a mean 2.58 Å and 6 Ru at a mean 2.98 Å", "Voronoi_volume_A3": 13.3}, "guest_to_neighbours_A": {"Al": [2.71, 2.71, 2.71, 2.71, 2.71, 2.71, 2.71, 2.71], "Ru": [2.87, 2.88, 2.88, 2.88, 2.88, 2.88]}, "guest_Voronoi_volume_A3": 14.2, "largest_move_of_the_host_A": 0.13, "guest_Bader_charge_e": -0.94, "guest_Hirshfeld_moment_muB": 0.0}, "PBEsol": {"guest_Hirshfeld_moment_muB": 0.0}, "RPBE": {"guest_Hirshfeld_moment_muB": 0.0}}], "at_the_interface": [{"form": "in place of Ru, 1.0 Å from the plane", "such_places_per_nm2": 0.61, "r²SCAN": {"site_without_the_guest": {"neighbours": "3 Ti at a mean 2.71 Å, 6 Al at a mean 2.66 Å and 4 Ru at a mean 3.04 Å", "Voronoi_volume_A3": 14.4}, "guest_to_neighbours_A": {"Ru": [2.6, 2.68, 2.85], "Al": [2.61, 2.69, 2.76, 2.79, 2.82, 2.93], "Ti": [2.74, 2.82, 2.86]}, "guest_Voronoi_volume_A3": 14.9, "largest_move_of_the_host_A": 0.27, "guest_Bader_charge_e": -1.06, "guest_Hirshfeld_moment_muB": 0.0, "segregation_energy_eV": -0.32}, "PBEsol": {"guest_Hirshfeld_moment_muB": 0.0}, "RPBE": {"guest_Hirshfeld_moment_muB": 0.0}}, {"form": "in place of Ru, 1.1 Å from the plane", "such_places_per_nm2": 0.61, "r²SCAN": {"site_without_the_guest": {"neighbours": "2 Ti at a mean 2.69 Å, 6 Al at a mean 2.63 Å and 4 Ru at a mean 3.00 Å", "Voronoi_volume_A3": 14.3}, "guest_to_neighbours_A": {"Al": [2.56, 2.57, 2.66, 2.76, 2.78, 2.97], "Ru": [2.57, 2.61, 2.65], "Ti": [2.62, 3.08]}, "guest_Voronoi_volume_A3": 14.4, "largest_move_of_the_host_A": 0.35, "guest_Bader_charge_e": -0.96, "guest_Hirshfeld_moment_muB": 0.0, "segregation_energy_eV": -0.22}}, {"form": "in place of Ru, 1.0 Å from the plane", "such_places_per_nm2": 0.61, "r²SCAN": {"site_without_the_guest": {"neighbours": "6 Al at a mean 2.65 Å, 3 Ti at a mean 2.75 Å, 4 Ru at a mean 3.02 Å and 1 N at a mean 3.34 Å", "Voronoi_volume_A3": 14.3}, "guest_to_neighbours_A": {"Ru": [2.57, 2.7, 2.84, 3.21], "Al": [2.61, 2.7, 2.73, 2.74, 2.77, 2.88], "Ti": [2.78, 2.86, 2.93], "N": [3.46]}, "guest_Voronoi_volume_A3": 14.7, "largest_move_of_the_host_A": 0.23, "guest_Bader_charge_e": -1.02, "guest_Hirshfeld_moment_muB": 0.0, "segregation_energy_eV": -0.22}}, {"form": "in place of Ru, 1.1 Å from the plane", "such_places_per_nm2": 0.61, "r²SCAN": {"site_without_the_guest": {"neighbours": "1 Ti at a mean 2.37 Å, 6 Al at a mean 2.61 Å and 4 Ru at a mean 3.00 Å", "Voronoi_volume_A3": 14.3}, "guest_off_that_site_A": 0.52, "guest_to_neighbours_A": {"Al": [2.51, 2.53, 2.64, 2.64, 2.67, 2.74], "Ru": [2.6, 2.61, 2.65, 2.72], "Ti": [2.69]}, "guest_Voronoi_volume_A3": 13.7, "largest_move_of_the_host_A": 0.53, "guest_Bader_charge_e": -0.91, "guest_Hirshfeld_moment_muB": 0.0, "segregation_energy_eV": -0.11}}, {"form": "in place of Ru, 1.1 Å from the plane", "such_places_per_nm2": 0.61, "r²SCAN": {"site_without_the_guest": {"neighbours": "2 Ti at a mean 2.67 Å, 6 Al at a mean 2.64 Å and 4 Ru at a mean 3.01 Å", "Voronoi_volume_A3": 14.4}, "guest_off_that_site_A": 0.41, "guest_to_neighbours_A": {"Al": [2.55, 2.62, 2.63, 2.67, 2.67, 2.83], "Ru": [2.55, 2.56, 2.69, 2.88], "Ti": [2.73, 3.33]}, "guest_Voronoi_volume_A3": 14.2, "largest_move_of_the_host_A": 0.45, "guest_Bader_charge_e": -0.86, "guest_Hirshfeld_moment_muB": 0.0, "segregation_energy_eV": -0.08}}, {"form": "in place of Ru, 1.0 Å from the plane", "such_places_per_nm2": 0.61, "r²SCAN": {"site_without_the_guest": {"neighbours": "6 Al at a mean 2.64 Å, 3 Ti at a mean 2.74 Å and 4 Ru at a mean 3.05 Å", "Voronoi_volume_A3": 14.3}, "guest_to_neighbours_A": {"Ru": [2.64, 2.79, 2.94, 3.09], "Al": [2.69, 2.7, 2.7, 2.71, 2.76, 2.78], "Ti": [2.78, 2.81, 3.01]}, "guest_Voronoi_volume_A3": 14.9, "largest_move_of_the_host_A": 0.26, "guest_Bader_charge_e": -1.12, "guest_Hirshfeld_moment_muB": 0.0, "segregation_energy_eV": 0.02}}, {"form": "in place of Ru, 3.4 Å from the plane (the tightest site)", "such_places_per_nm2": 0.61, "r²SCAN": {"site_without_the_guest": {"neighbours": "8 Al at a mean 2.55 Å and 6 Ru at a mean 3.01 Å", "Voronoi_volume_A3": 12.9}, "guest_to_neighbours_A": {"Al": [2.51, 2.54, 2.66, 2.7, 2.71, 2.72, 2.73, 2.74], "Ru": [2.53, 2.57, 2.88, 2.89]}, "guest_Voronoi_volume_A3": 13.5, "largest_move_of_the_host_A": 0.21, "guest_Bader_charge_e": -0.89, "guest_Hirshfeld_moment_muB": 0.0, "segregation_energy_eV": 0.13}}, {"form": "in place of Ru, 0.9 Å from the plane (the roomiest site)", "such_places_per_nm2": 0.61, "r²SCAN": {"site_without_the_guest": {"neighbours": "2 Ti at a mean 2.58 Å, 6 Al at a mean 2.65 Å and 4 Ru at a mean 3.11 Å", "Voronoi_volume_A3": 14.6}, "guest_off_that_site_A": 0.35, "guest_to_neighbours_A": {"Al": [2.55, 2.58, 2.64, 2.74, 2.87, 3.02], "Ru": [2.71, 2.73, 2.91], "Ti": [2.73, 2.76, 3.18]}, "guest_Voronoi_volume_A3": 15.1, "largest_move_of_the_host_A": 0.22, "guest_Bader_charge_e": -1.23, "guest_Hirshfeld_moment_muB": 0.0, "segregation_energy_eV": 0.2}}], "lowest_form": {"segregation_energy_eV": {"r²SCAN": -0.32, "PBEsol": -0.49, "RPBE": -0.4}, "agreement": "The methods agree on the sign. In r²SCAN, PBEsol and RPBE the interface binds the guest. They span 0.17 eV, or 35% of the largest."}, "cohesion": {"method": "The cell is parted between its two materials by 13 Å of vacuum, with a dipole correction, and relaxed. The change in the work of separation is the guest's energy on the faces less that in its lowest form at the interface (Rice and Wang's measure), so a positive one strengthens it and a negative one embrittles it. This is ideal brittle parting, with no plasticity, and it matters only as far as the guest gathers there. r²SCAN relaxed 4 of the potential's forms on the faces. The two materials stay joined at the cell's second interface.", "lab_check": "This sort missed its lab check, of the sign of a guest's effect on adhesion. With the guest in the lowest form that counted on either face, r²SCAN (in some cases r²SCAN+rVV10) had the right sign in 12 of 13 cases where it lowers a measured adhesion, and in 6 of 11 where it raises one (3 of 11 before we found values on oxides' faces unsound, and stopped counting them). With the guest kept on the wire's face those were 9 of 13 and 9 of 11. Most of the measurements are loose, and a bare face can be far more reactive than a real one.", "doubts": ["Some of these results are doubtful; see the notes after them."], "with_the_guest_on_the_face_of_the_wire": {"form": "in place of Ru, in the outermost plane of the face of RuAl", "r²SCAN": {"site_without_the_guest": {"neighbours": "6 Al at a mean 2.58 Å and 4 Ru at a mean 2.98 Å"}, "guest_to_neighbours_A": {"Al": [2.62, 2.62, 2.67, 2.67, 2.7, 2.7], "Ru": [2.71, 2.72, 2.85, 2.86]}, "largest_move_of_the_host_A": 0.25, "guest_Bader_charge_e": -0.94, "guest_Hirshfeld_moment_muB": 0.0, "change_in_work_function_eV": -0.01, "segregation_energy_eV": -1.43}, "PBEsol": {"guest_Hirshfeld_moment_muB": 0.0}, "RPBE": {"guest_Hirshfeld_moment_muB": 0.0}, "change_in_work_of_separation_eV_per_guest": {"r²SCAN": -1.1, "PBEsol": -1.01, "RPBE": -0.95}, "at_this_coverage": {"r²SCAN": {"J_m2": -0.11, "percent_of_the_clean_work": -2.3}}, "agreement": "The methods agree on the sign. In r²SCAN, PBEsol and RPBE it lowers the work of separation of the interface. They span 0.15 eV, or 14% of the largest."}, "with_the_guest_on_the_face_of_the_other_material": {"form": "1.9 Å beyond the outermost plane of the face of TiN, with one Ru site left empty on the other face", "r²SCAN": {"site_without_the_guest": {"neighbours": "6 Al at a mean 2.58 Å and 4 Ru at a mean 2.99 Å"}, "guest_to_neighbours_A": {"Ti": [2.51, 2.52, 2.54], "N": [3.43, 3.48, 3.48]}, "largest_move_of_the_host_A": 0.1, "guest_Bader_charge_e": -1.17, "guest_Hirshfeld_moment_muB": 0.06, "change_in_work_function_eV": 0.1, "segregation_energy_eV": -0.3}, "PBEsol": {"guest_Hirshfeld_moment_muB": 0.01}, "RPBE": {"guest_Hirshfeld_moment_muB": 0.04}, "change_in_work_of_separation_eV_per_guest": {"r²SCAN": 0.03, "PBEsol": 0.11, "RPBE": -0.07}, "at_this_coverage": {"r²SCAN": {"J_m2": 0.0, "percent_of_the_clean_work": 0.1}}, "agreement": "The methods disagree on the sign. In RPBE it lowers the work of this parting, which isn't the easiest. In PBEsol it raises the work of this parting, which isn't the easiest. In r²SCAN the value is within 0.05 eV of zero. They span 0.18 eV, or 164% of the largest."}, "notes_on_the_results": {"doubts": ["In r²SCAN, PBEsol and RPBE, on the faces, the cell without the guest is magnetic, and the guest can change its moments.", "The clean RuAl parts more easily within itself, so this isn't where the joint would break, and its own atoms may also gain by staying on the other face."]}}, "structure": {"about": "The lowest form at the interface, relaxed in r²SCAN, in Å, from the guest outwards. The interface is normal to z.", "cell": [[-2.983, 8.436, 0.0], [-17.896, -4.218, 0.0], [0.049, 0.296, 22.402]], "atoms": "Si 0.00 0.00 0.00; Ru -2.59 -0.17 0.00; Al 1.63 2.05 -0.08; Ru 0.02 1.71 -2.05; Al -1.65 2.11 -0.24; Ti -0.40 -1.63 2.17; Al 1.56 -0.32 -2.26; Al 1.40 -2.41 -0.16; Al -1.49 -0.34 -2.38; Ti 1.61 0.54 2.26; Ru 2.84 -0.24 0.09; Ti -1.36 1.13 2.25; Al -1.60 -2.44 -0.23; Ru 0.02 -2.43 -2.25; N 1.25 -1.11 3.36; N -1.73 -0.50 3.34; N 0.26 1.71 3.39; Ru -0.11 3.99 0.05; Ru 3.02 1.80 -2.13; Ti 0.66 3.40 2.26; Ti 2.64 -2.24 2.29; Ru -2.92 1.81 -2.33; Ti -3.45 -1.00 2.15; Ru 0.05 -0.34 -4.33; Ru 2.98 -2.40 -2.17; Ru -0.22 -4.43 -0.04; Ru -2.92 -2.44 -2.28; Ti -0.07 0.03 4.58; Al 1.50 3.91 -2.13; Al -1.47 3.93 -2.23; N -0.69 -3.30 3.35; Al -4.42 1.78 -0.43; N 3.22 1.12 3.43; N -2.70 2.32 3.31; Al 1.52 1.78 -4.27; Al 4.56 1.77 -0.11; Al -1.41 1.78 -4.38; Al -4.36 -0.34 -2.32; Al 4.38 -2.35 -0.14; Al 4.50 -0.31 -2.13; Ti -2.34 -3.83 2.17; Al -4.35 -2.52 -0.25; Ti 4.54 -0.03 2.19; Ti 3.55 2.79 2.26; Ru 3.06 4.05 0.14; Ti -2.30 4.02 2.17; Al 1.55 -2.44 -4.35; Ti -4.39 1.82 2.19; Al -1.45 -2.45 -4.41; Ru 3.05 -0.32 -4.28; Ru -2.94 -0.33 -4.42; Al -1.50 -4.56 -2.30; Ti 0.92 -2.75 4.58; Ti -2.08 -2.15 4.53; Ti 2.90 -0.56 4.59; Ti 1.89 2.26 4.62; Ti -1.06 2.86 4.56; Ti -3.07 0.65 4.53; Ru -3.05 -4.68 0.00; Ru -5.60 -0.39 -0.05; N -3.72 -2.70 3.32; N 2.29 -3.90 3.41; N 4.25 -1.68 3.40; N 2.28 3.95 3.44; Ru 0.06 3.88 -4.27; N -4.76 0.13 3.31; Ru 5.99 -0.35 0.08; N -0.42 -1.62 5.80; N 1.57 0.59 5.84; N -1.42 1.19 5.80; Ru 0.05 -4.54 -4.36; Al 4.54 3.88 -2.12; Al 4.53 1.78 -4.26; Ru 3.03 3.89 -4.23; Al -4.42 1.78 -4.45; Al 1.54 -0.35 -6.38; Ru -5.91 1.73 -2.35; Al -1.43 -0.35 -6.47; Ru 6.04 1.75 -2.14; Ti -5.40 -3.22 2.19; Ti 5.61 -2.83 2.26; Al 4.52 -2.44 -4.28; Ru 0.07 1.76 -6.45; Al -4.42 -2.46 -4.41; N 2.56 -2.22 5.84; Ru -5.87 -2.48 -2.26; Al -4.43 -4.60 -2.25; N -3.40 -1.02 5.77; N 0.58 3.40 5.85; Ru 6.00 -2.43 -2.16; Ti -6.49 -0.40 2.16; Ti 4.86 1.66 4.63; Ti 3.91 -3.35 4.63; Ru 0.06 -2.47 -6.48; Ti -5.08 -1.55 4.50; Ti -4.04 3.45 4.52; Ru -2.95 -4.56 -4.38; N 5.19 3.35 3.41; N 6.18 0.54 3.43; Ti 6.44 2.20 2.24; Ru 6.13 3.81 0.13; N -5.71 2.95 3.33; Ti -1.74 -0.48 7.04; Ti 1.22 -1.08 7.09; Ru 3.03 1.77 -6.38; Ti 0.22 1.74 7.08; N -2.41 -3.84 5.78; Ru -2.91 1.77 -6.51; Ru -5.90 -0.35 -4.38; Ru 6.03 -0.34 -4.24; N 3.56 2.81 5.87; N 4.55 -0.01 5.87; N -2.41 4.00 5.80; N -4.40 1.79 5.77; Ti -4.05 -4.36 4.54; Al -7.32 1.60 -0.31; Ru 3.06 -2.46 -6.41; Ti 3.90 4.48 4.62; Ru -5.90 -4.68 0.06; Ti 5.87 -1.15 4.59; Ru -2.93 -2.45 -6.53; Al 1.55 3.88 -6.37; Al -1.41 3.87 -6.43; Ti -6.07 1.26 4.53; Al -7.24 -2.55 -0.20; Al -7.33 -0.40 -2.24; Ti -0.78 -3.30 7.01; Al 4.54 -0.33 -6.32; Ti 5.55 5.02 2.22; N -6.76 -2.08 3.32; Al 7.65 1.66 -0.14; Ti 7.51 -0.55 2.18; Al 7.54 -0.36 -2.14; Ti 3.22 1.13 7.10; Al -4.43 -0.33 -6.52; Al 7.52 -2.42 -0.18; Ti -2.76 2.34 7.05; Al -1.43 -4.56 -6.48; Ti -7.42 2.48 2.23; N -5.73 -4.87 3.39; N 7.21 -2.26 3.39; N -0.11 0.06 8.28; Ru 6.03 3.88 -4.25; Ti 2.21 -3.90 7.05; Ti -3.74 -2.70 7.02; Ti 2.23 3.94 7.10; Ti 4.19 -1.66 7.12; Ti -4.71 0.11 7.01; N -7.76 0.76 3.35; N -5.39 -3.23 5.79; N 5.54 -2.81 5.86; Ru 0.08 -0.39 -8.54; N -6.38 -0.42 5.78; Ru -5.91 -4.57 -4.34; Ru -8.66 -0.47 0.04; N 0.84 -2.75 8.23; Al 4.53 3.89 -6.35; N -2.12 -2.17 8.20; Al 7.56 3.82 -2.15; Ru 6.05 5.95 -2.19; N -3.07 0.66 8.21; Al -7.41 1.76 -4.43; N 1.89 2.28 8.30; N -1.11 2.89 8.26; N 2.86 -0.55 8.33; Al 7.52 1.76 -4.29; Al 1.55 1.75 -8.53; Al -1.40 1.73 -8.62; Al -7.39 -2.46 -4.36; Al -7.36 -4.61 -2.17; Ru 6.02 1.79 -6.38; Ru 3.05 -0.37 -8.41; Ru -5.92 1.78 -6.53; Al 7.52 -2.45 -4.28; Al 1.61 -2.50 -8.54; N 6.53 2.20 5.85; Ru 9.06 -0.45 0.08; Al -4.43 -4.55 -6.48; Al -1.40 -2.48 -8.64; Ru -2.92 -0.36 -8.62; Ti 6.86 3.88 4.58; Ru 6.04 -2.44 -6.38; Ru -5.92 -2.43 -6.51; Ti -8.47 -2.60 2.26; Ti 7.85 1.08 4.61; Ti -7.04 -3.74 4.57; N 8.13 2.75 3.37; Ti -8.06 -0.94 4.55; Ru -8.86 1.70 -2.25; Ru 0.09 3.85 -8.54; Ti -7.41 -5.34 2.21; Ti 5.24 3.33 7.13; Ti 6.22 0.52 7.11; Ru 9.06 1.72 -2.20; N 5.54 5.01 5.84; Ti -5.72 2.92 7.05; N 7.53 -0.61 5.85; Ti -0.51 -1.64 9.40; Ti 1.52 0.65 9.42; Al 7.59 5.85 -0.19; Ti -1.42 1.26 9.42; N -7.38 2.39 5.79; Ti -9.43 0.19 2.21; N 7.17 5.59 3.37; N 3.83 -3.34 8.28; Ru 0.11 -4.59 -8.58; Al 4.49 1.79 -8.45; N -5.04 -1.57 8.23; N 9.16 -0.05 3.42; N 4.92 1.65 8.33; Ru 3.04 3.88 -8.49; N -4.09 3.46 8.24; Al 7.52 -0.32 -6.33; Al -7.41 -0.32 -6.46; Al -4.40 1.76 -8.64; Ru -8.88 -0.36 -4.32; Al 4.59 -2.46 -8.47; Ti -6.71 -2.10 7.05; Ru 9.03 -0.35 -4.27; Al -4.43 -2.43 -8.65; Ti -3.39 -1.00 9.38; Ti 2.45 -2.24 9.47; Ti 0.53 3.41 9.46; Ti 8.85 -1.72 4.58; Ru -2.91 -4.56 -8.60; N -4.07 -4.40 8.25; N 3.87 4.49 8.32; N 5.87 -1.16 8.31; N -6.03 1.24 8.21; Ti -9.06 1.88 4.56; Ti -5.71 -4.94 7.06; Ru 6.03 -0.30 -8.40; Ti 7.18 -2.29 7.10; Ti -2.47 -3.82 9.38; Ti -7.70 0.70 7.03; Ru -5.94 -0.31 -8.61; Ti -2.49 4.01 9.36; Ti 4.54 -0.03 9.45; Ti 3.60 2.78 9.48; N -8.37 -2.62 5.82; Al 7.52 5.98 -4.34; Ti -4.38 1.80 9.45; Al 1.65 -0.49 -10.45; Al 7.50 3.90 -6.40; Al -1.40 -0.46 -10.61; Al -7.40 -4.53 -6.42; N -7.38 -5.44 5.82; Ru 0.10 1.65 -10.87; N -9.37 0.18 5.82; Ru 0.25 -2.53 -10.81; Ru 5.99 3.93 -8.50; Ru -8.91 1.79 -6.49; Ti 8.21 2.72 7.09; Ru 9.00 1.80 -6.44; Ru 2.97 1.64 -10.75; Al 4.55 -0.34 -10.33; Ti 5.48 -2.83 9.47; Ti -6.29 -0.42 9.40; Ru 9.00 -2.42 -6.43; Ti -5.40 -3.24 9.41; Al 1.66 3.83 -10.55; Al -1.28 3.81 -10.62; Ru -5.94 -4.50 -8.58; Ru -2.88 1.70 -10.87; Al 7.46 1.84 -8.51; N 6.91 3.86 8.32; Ru 3.27 -2.50 -10.72; N -7.01 -3.81 8.27; Ti 7.19 5.52 7.07; N 7.92 1.02 8.29; N -7.98 -0.97 8.26; Al -7.43 1.82 -8.63; Al -4.48 -0.31 -10.64; Ru -2.90 -2.52 -10.90; Al 7.52 -2.41 -8.51; Ti 9.22 -0.10 7.07; Al -7.45 -2.38 -8.60; Al -1.31 -4.61 -10.62; Ti 6.66 2.19 9.48; Ti 5.56 5.01 9.44; Al 4.46 3.93 -10.52; Ti 7.57 -0.69 9.41; Ti -7.35 2.33 9.46; N 8.86 -1.78 8.25; Ru 5.82 1.83 -10.69; N -9.01 1.83 8.22; Al -4.41 -4.52 -10.60; Ru 8.98 -0.26 -8.50; Ru -8.94 -0.27 -8.55; Ru -5.92 1.81 -10.85; Ru 6.14 -2.33 -10.77; Ru -6.01 -2.35 -10.89; Al 7.45 -0.18 -10.44; Ti -8.30 -2.63 9.43; Al 7.47 6.06 -8.59; Al -7.55 -0.20 -10.62; Ti -7.35 -5.54 9.43; Ti -9.27 0.17 9.38; Al 7.37 4.00 -10.57; Al -7.48 -4.40 -10.57; Ru 8.80 1.92 -10.79; Ru -8.96 1.92 -10.84; Ru 8.99 -2.32 -10.82"}, "run_times": ["relaxations with the learned potential PET-MAD, which propose the guest's sites, 3 runs (128 to 303 atoms): 39 to 1,254 s each on 16 vCPUs (AMD EPYC, Intel Xeon).", "r²SCAN relaxation, 3 runs (128 atoms): 80 to 202 s each on 8 vCPUs (AMD EPYC, Intel Xeon).", "r²SCAN single point, with a search for lower electronic states, in the DFT code, 14 runs (128 to 303 atoms): 28 to 274 s each on one H200.", "r²SCAN single point, with a search for lower electronic states, in the DFT code (128 atoms): 388 s on 16 vCPUs (AMD EPYC).", "PBEsol stresses of the perfect crystal, for its lattice, in the DFT code (2 atoms): 5 s on 16 vCPUs (AMD EPYC).", "PBEsol single point, with a search for lower electronic states, in the DFT code (128 atoms): 208 s on 16 vCPUs (Intel Xeon).", "PBEsol single point, with a search for lower electronic states, in the DFT code, 7 runs (128 to 303 atoms): 22 to 71 s each on one H200.", "RPBE stresses of the perfect crystal, for its lattice, in the DFT code (2 atoms): 5 s on 16 vCPUs (AMD EPYC).", "RPBE single point, with a search for lower electronic states, in the DFT code (128 atoms): 211 s on 16 vCPUs (AMD EPYC).", "RPBE single point, with a search for lower electronic states, in the DFT code, 3 runs (128 to 303 atoms): 24 to 60 s each on one H100.", "r²SCAN relaxation, 8 runs (303 atoms): 16 to 103 s each on one H200.", "r²SCAN relaxation, 11 runs (303 atoms): 607 to 923 s each on 16 vCPUs (AMD EPYC, Intel Xeon).", "RPBE single point, with a search for lower electronic states, in the DFT code, 4 runs (303 atoms): 38 to 69 s each on one H200.", "r²SCAN single point, with a search for lower electronic states, in the DFT code, 4 runs (128 to 432 atoms): 35 to 256 s each on one H100.", "r²SCAN relaxation (432 atoms): 19 s on one H100."]}